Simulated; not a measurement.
{"material": "amorphous Si₉₁H₉ at 2.272 g/cm³", "nominal_atomic_percent": {"H": 9.0, "Si": 91.0}, "how_its_cells_were_made": "Learned potentials (NEPs) cooled 6 melts of about 110 atoms (starting temperature 2000 to 2100 K) at 4.5 to 290 K/ps, at the stated density. Of several coolings of each, the amorphous one of lowest energy was annealed by the learned potential PET-MAD. The amorphous ones were 4 from NEP89 and 2 from the NEP fitted to PBEsol. VASP, in r²SCAN+rVV10 without spin, then relaxed each glass's atoms at 0 K. Springs hindered gas molecules from forming while it was hot. The density is an input. So fast a quench leaves far more dangling bonds than a real film has, and the composition may really crystallise or unmix.", "cell": "Number 1 of 6. One cell's values scatter about the glass's.", "atoms_in_the_cell": {"H": 10, "Si": 98}, "structure": {"method": "A learned potential's quench, last relaxed in r²SCAN+rVV10 by our DFT code.", "cubic_cell_side_angstrom": 12.639, "positions_angstrom": {"H": [[8.1, 1.09, 7.25], [3.98, 1.41, 4.25], [5.18, 3.14, 8.56], [7.48, 2.25, 12.06], [5.66, 5.66, 1.4], [8.97, 4.18, 7.58], [11.41, 2.5, 1.03], [8.98, 7.21, 10.74], [11.89, 1.59, 5.15], [10.73, 5.54, 1.6]], "Si": [[8.19, 7.4, 1.23], [9.19, 9.05, 2.44], [5.2, 0.14, 6.41], [5.75, 3.96, 7.44], [5.74, 4.18, 0.54], [8.58, 2.23, 2.43], [11.05, 11.72, 12.23], [1.35, 10.67, 6.11], [1.5, 10.38, 10.64], [7.77, 4.85, 8.16], [12.35, 0.65, 8.63], [4.8, 9.59, 8.13], [1.63, 3.57, 4.9], [11.74, 10.93, 1.69], [11.85, 11.34, 7.25], [1.56, 8.3, 6.75], [7.73, 7.15, 7.83], [7.67, 0.32, 1.44], [1.61, 1.2, 12.03], [9.31, 4.18, 11.45], [4.5, 2.83, 1.98], [4.37, 11.52, 0.93], [11.46, 8.64, 1.78], [1.39, 0.86, 2.89], [8.39, 11.17, 9.2], [2.27, 11.63, 12.5], [6.23, 11.5, 8.21], [4.23, 10.39, 3.01], [5.97, 2.45, 5.64], [9.98, 7.86, 8.1], [9.29, 5.54, 2.05], [10.8, 2.39, 8.05], [7.91, 7.79, 11.6], [2.4, 8.27, 10.7], [1.09, 7.04, 12.08], [11.73, 9.93, 10.85], [3.16, 5.34, 4.45], [8.61, 0.66, 10.25], [10.52, 10.06, 8.78], [11.58, 7.92, 12.18], [8.94, 5.0, 4.31], [1.22, 7.29, 8.84], [4.35, 8.29, 1.92], [7.75, 10.13, 11.31], [9.32, 1.43, 6.44], [6.66, 5.71, 4.24], [1.33, 3.72, 7.23], [10.01, 11.88, 5.8], [12.38, 4.24, 3.48], [3.06, 11.09, 8.92], [4.16, 5.25, 11.86], [2.89, 2.03, 10.3], [0.74, 8.16, 3.19], [5.0, 8.92, 5.88], [4.95, 1.33, 11.18], [2.17, 2.42, 1.37], [11.75, 4.47, 7.42], [12.58, 7.54, 5.26], [2.57, 1.33, 4.78], [2.42, 5.33, 8.52], [11.19, 5.45, 5.28], [0.42, 4.78, 11.72], [2.8, 12.58, 6.85], [5.02, 3.92, 4.07], [10.89, 2.69, 2.43], [11.88, 1.1, 3.72], [5.82, 6.78, 11.08], [8.45, 11.28, 2.85], [10.3, 2.3, 10.37], [6.19, 6.91, 2.27], [2.44, 4.26, 10.57], [10.45, 7.96, 5.84], [8.75, 12.06, 12.22], [5.39, 0.93, 0.92], [8.23, 2.71, 4.75], [8.13, 3.9, 0.86], [6.86, 7.53, 5.68], [11.04, 5.78, 11.17], [7.95, 10.81, 5.1], [12.07, 0.9, 11.07], [11.59, 6.34, 8.95], [1.89, 10.16, 3.76], [2.52, 5.91, 0.82], [4.9, 11.9, 10.12], [5.69, 7.57, 8.93], [4.41, 8.41, 12.06], [10.62, 11.83, 3.52], [7.28, 4.59, 10.4], [5.57, 10.97, 4.9], [5.49, 10.43, 11.82], [1.27, 11.43, 1.93], [1.84, 1.59, 8.22], [8.64, 8.61, 4.64], [0.91, 4.34, 1.35], [2.71, 6.91, 2.8], [4.48, 5.97, 7.69], [3.46, 7.15, 5.95], [6.95, 2.29, 10.62]]}}, "density": {"method": "It's an input.", "g_per_cm3": 2.27}, "pressure": {"method": "The static pressure at that density, in r²SCAN+rVV10 by our DFT code.", "known_error": "It was within 1.5 GPa of VASP's in 19 films. It depends on the quench, and isn't a prediction of a deposited film's stress.", "gpa": 0.5}, "thermal_conductivity": {"method": "Calculated by the harmonic theory of Allen and Feldman, in r²SCAN+rVV10 without spin, by our plane-wave PAW DFT code. That relaxed the cell's atoms again at its volume, to 0.003 eV/Å, and found its force constants by perturbation theory, at 500 eV and the k-point (¼, ¼, ¼). They were interpolated to 4×4×4 wavevectors. The long-ranged forces of the Born charges are left out in this cell, where the filled and empty levels at that k-point, which may be a defect's, lie within 0.5 eV, and the levels there are smeared by 0.05 eV. A mode's diffusivity sums its couplings to the others by the heat flux, and we gave that sum's delta function a Gaussian's standard deviation of 1.1 meV, which is four spacings of the lower half of the modes. The modes have Bose–Einstein statistics, and the structure is frozen at every temperature. Anharmonicity, the long free paths of sound waves, any electrons' heat and a film's interfaces are left out.", "known_error": "It failed its check, and can read far too low. For 17 films of silicon nitride, silicon and carbon at room temperature, it gave a median 0.7 of the measured value, and 0.4 to 1.0 for eight in ten. It told them apart no better than one constant does. Hydrogenated silicon came out at a third of the measured value, and a bulk diamond-like carbon at under a tenth. Three carbon films read 0.8 to 1.5 at room temperature, and 0.4 to 0.9 at 100 K.", "cautions": ["Some of these results are doubtful; see the notes after them."], "at_300_k_w_per_m_k": 0.717, "along_x_y_and_z_at_300_k_w_per_m_k": [0.778, 0.679, 0.695], "by_temperature_w_per_m_k": {"100 K": 0.441, "150 K": 0.573, "200 K": 0.647, "250 K": 0.691, "300 K": 0.717, "400 K": 0.747, "500 K": 0.762, "600 K": 0.77}, "notes_on_the_results": {"cautions": ["In this cell, halving or doubling the Gaussian changes the value at 300 K by 12%.", "In this cell, halving or doubling the Gaussian changes the value at 100 K by 18%."]}}, "run_times": ["r²SCAN+rVV10 relaxation, perturbation theory and Allen–Feldman sums in our DFT code (108 atoms): 1,598 s on 16 vCPUs (AMD EPYC)."]}